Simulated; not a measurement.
{"formula": "KAgPuS3", "space_group": "Cmcm", "property": "relaxed structure and formation energy", "method": {"name": "r²SCAN+rVV10", "program": "dft", "known_error": "On compounds of Pa to Cm in our tests, with or without rVV10, it missed over 50 measured formation enthalpies by 0.07 to 0.08 eV per atom and 147 volumes by 2.2% on average."}, "notes": ["A learned potential took the relaxation's first steps, and DFT finished it. No distortion of lower symmetry was looked for, except any that an order of spins or orbitals brings, so the crystal may be unstable against one.", "The values with spin–orbit coupling rest on a further run, with no atom moved and the spins started along c. All the others leave it out. With Pa to Cm we haven't tested the coupling's effect on the formation energy against measurement, and it can differ much between functionals and between programs.", "The hull is built from a list of measured and predicted phases of these elements, in the same method. Most of those were relaxed by a learned potential and then loosely by DFT, which in a few left the potential's cell as it was.", "In our tests the cohesive energies of 22 transition metals missed by 0.4 eV per atom on average, and a compound carries its elements' errors in proportion.", "In our tests the cohesive energies of Th to Cm missed by up to 1 eV per atom.", "The density takes Pu's mass number as 244.", "A label such as S1 counts that element's sites, in the structure's order.", "The formation energy is relative to bcc K, fcc Ag, distorted δ-Pu (not its usual form, antiferromagnetic in r²SCAN+rVV10, unlike the real metal) and orthorhombic S₈.", "Our list of phases has no other structure of this formula, so none was compared.", "A partly filled 5f shell has several states in r²SCAN, and a calculation can end in one that is up to 0.1 eV per atom above the lowest, with another gap and another ranking of the magnetic orders.", "The moments on plutonium are the spins alone, without the orbital moment, which opposes the spin and is usually as large or larger. The real moments on plutonium, and their order, may be quite different, or they may vanish. With five 5f electrons plutonium's real moment is about 1 μB at most, and with six it is zero, so a larger spin here doesn't mean a larger real moment.", "Plutonium has no stable isotope, so this crystal is radioactive.", "r²SCAN+rVV10 can choose the wrong magnetic order, or give one to a crystal that really has none."], "caution": "Some of these results are doubtful; see the notes after them.", "values": {"formation_energy_eV_per_atom": -1.4, "energy_above_hull_meV_per_atom": 0, "cohesive_energy_eV_per_atom": 4.24, "band_gap_eV": 0.32, "gap_is_direct": false, "least_direct_gap_eV": 0.59, "density_g_per_cm3": 5.54, "volume_Å3_per_atom": 24.34, "magnetic_order": "antiferromagnetic", "kind_of_order_is_decided_in_this_method": false, "net_moment_μB_per_formula_unit": 0.0, "formation_energy_with_spin_orbit_eV_per_atom": -1.408, "band_gap_with_spin_orbit_eV": 0.28, "dimensions_of_bonding": 3, "is_polar": false, "nearest_neighbours_Å": {"Ag–S": 2.46, "Pu–S": 2.72, "K–S": 3.17}, "neighbours": {"K": "8 S (2 at 3.17, 2 at 3.38 and 4 at 3.51 Å)", "Ag": "4 S (2 at 2.46 and 2 at 2.55 Å) and 4 Pu at 3.38 Å [AgS₄ tetrahedron, angles 105 to 127°]", "Pu": "6 S (4 at 2.72 and 2 at 2.75 Å) and 4 Ag at 3.38 Å [PuS₆ octahedron, angles 82 to 98°]", "S1": "2 Ag at 2.55 Å, 2 Pu at 2.75 Å and 2 K at 3.17 Å", "S2": "1 Ag at 2.46 Å, 2 Pu at 2.72 Å and 3 K (1 at 3.38 and 2 at 3.51 Å)"}, "shortest_distances_of_other_pairs_Å": {"K–Ag": 3.55}, "lowest_mixture_of_other_formulas": [{"formula": "KPuS2", "space_group": "R-3m", "share_of_atoms": 0.4, "formation_energy_eV_per_atom": -1.972, "structure_is_by_analogy": true}, {"formula": "KAg5S3", "space_group": "P-62c", "share_of_atoms": 0.3, "formation_energy_eV_per_atom": -0.383, "structure_is_from": "the Materials Project"}, {"formula": "KPu2S6", "space_group": "Immm", "share_of_atoms": 0.3, "formation_energy_eV_per_atom": -1.563, "structure_is_by_analogy": true}], "energy_above_that_mixture_meV_per_atom": -27}, "structure": {"cell": {"a": 4.093, "b": 13.676, "c": 10.436}, "sites": [["K", "4c", 0, 0.2601, 0.25], ["Ag", "4c", 0, 0.5482, 0.25], ["Pu", "4a", 0, 0, 0], ["S", "4c", 0, 0.9373, 0.25], ["S", "8f", 0, 0.3723, 0.539]], "relaxed_in": "r²SCAN+rVV10", "before_relaxation": {"source": "a guess, made by putting other elements into another crystal's structure, and relaxing or resizing it with learned potentials", "space_group": "Cmcm", "cell": {"a": 4.109, "b": 14.155, "c": 10.45}, "sites": [["K", "4c", 0, 0.2636, 0.25], ["Ag", "4c", 0, 0.5493, 0.25], ["Pu", "4a", 0, 0, 0], ["S", "4c", 0, 0.9402, 0.25], ["S", "8f", 0, 0.3753, 0.5377]]}}, "notes_on_the_results": {"notes": ["Through its 4 S, Ag shares edges with 4 Pu, and corners with 2 Ag (Ag–S–Ag 107°). Through its 6 S, Pu shares edges with 4 Ag and 2 Pu, and corners with 2 Pu (Pu–S–Pu 144°). That count leaves out K.", "The relaxed crystal is itself among the listed phases, one built by analogy with a form of KAgNpS₃.", "The magnetic order is undecided, since the lowest states are too close to rank with confidence.", "Its gap is called direct or indirect in the zone of the magnetic cell, which is twice as large as the crystal's primitive cell and folds its bands. r²SCAN puts the filled 5f levels of plutonium too high and the empty ones too low, so the real gap may be much wider than r²SCAN's.", "Spin–orbit coupling changes the gap by at most a third, and on average narrows the direct gaps by under a third of the least one, so the bands are taken not to be inverted by it."]}, "run_times": {"relaxation_and_ground_state": ["The learned potential PET-OMat, first guess at the structure, which DFT may not use (12 atoms): 11 s on 4 vCPUs (AMD EPYC).", "r²SCAN+rVV10 single point, 4 runs (12 atoms, 48 k-points, spin-polarised): from 48 s to 2.1 min (light settings) on 4 vCPUs, summing to 5.5 min.", "r²SCAN+rVV10 single point, 10 runs (spin-polarised): from 32 s to 2.5 min (both of those: 24 atoms, 24 k-points, light settings) on 16 vCPUs, summing to 9.4 min.", "r²SCAN+rVV10 relaxation (12 atoms, 80 k-points, spin-polarised, 8 steps): 2.0 min on 16 vCPUs (AMD EPYC).", "r²SCAN+rVV10 single point with band energies, 4 runs (24 atoms, spin-polarised): from 40 s (20 k-points, bands at 14 k-points) to 96 s (72 k-points, bands at 64 k-points) on 16 vCPUs, summing to 4.2 min.", "r²SCAN+rVV10+SOC single point with band energies, 2 runs (24 atoms, 20 k-points): 6.7 min (bands at 14 k-points) and 58 min (with a search for the band edges over many further k-points) on 16 vCPUs.", "Together these used 22 vCPU-hours."]}}